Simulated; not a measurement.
{"formula": "GdMnCl6", "space_group": "C2", "property": "electric field gradients and quadrupole couplings", "method": {"name": "r²SCAN+U+rVV10 (U = 1.7 eV on Mn)", "program": "dft", "known_error": "In our tests on 74 crystals, none a known magnet or with a U, 83 quadrupole couplings lay typically 10% from the measured ones, but small ones can be far off, and in four salts with nearly degenerate d orbitals Fe's Mössbauer splittings were mostly 1.6 to 3 times too large."}, "notes": ["The gradients are for atoms at rest. Vzz is the tensor's principal value of largest size. A coupling is the size of eQVzz/h, for the isotope's tabulated quadrupole moment Q (Stone, IAEA, INDC(NDS)-0833, 2021). A site's number counts its element's sites in the structure's order.", "Spin–orbit coupling is left out, which can move the gradients at and beside Gd. In our tests it moved some heavy elements' by next to nothing, and Bi's in Bi₂Se₃ by over half.", "The gradient at Gd is less sure than the known error says: in our tests on three metals, Gd's was 0.4 to 1.6 times the measured one.", "The gradients are those of the magnetic state, whose order, uneven filling of the orbitals or slight distortion can give a site a gradient or an asymmetry that the structure's symmetry forbids. Where it makes a site's atoms differ, the largest is given. An NQR line leaves out the hyperfine field of that order, which would split it.", "The remaining notes are on the crystal's structure and ground state.", "In our tests on five chlorides and bromides, the gap in r²SCAN with a U was up to 1.5 eV too narrow.", "r²SCAN+U+rVV10 can choose the wrong magnetic order, or give one to a crystal that really has none."], "caution": "Some of these results are doubtful; see the notes after them.", "structure": {"cell": {"a": 6.359, "b": 11.506, "c": 6.085, "beta": 108.54}, "sites": [["Gd", "2a", 0, 0, 0], ["Mn", "2a", 0, 0.3228, 0], ["Cl", "4c", 0.2254, 0.3237, 0.773], ["Cl", "4c", 0.2299, 0.1702, 0.253], ["Cl", "4c", 0.2336, 0.4714, 0.2537]], "relaxed_in": "r²SCAN+U+rVV10 (U = 1.7 eV on Mn)", "starting_structure": "a calculated one from the Open Quantum Materials Database"}, "values": {"sites": {"Gd": {"Vzz_1e21_V_per_m2": 8.08, "asymmetry": 0.23, "isotope": "155Gd", "quadrupole_coupling_size_MHz": 248, "highest_NQR_line_MHz": 125}, "Mn": {"Vzz_1e21_V_per_m2": 5.23, "asymmetry": 0.07, "isotope": "55Mn", "quadrupole_coupling_size_MHz": 41.7, "highest_NQR_line_MHz": 12.5}, "Cl1": {"Vzz_1e21_V_per_m2": 15.8, "asymmetry": 0.44, "Vzz_axis": "towards a neighbouring Mn", "isotope": "35Cl", "quadrupole_coupling_size_MHz": 31.3, "highest_NQR_line_MHz": 16.2}, "Cl2": {"Vzz_1e21_V_per_m2": 7.74, "asymmetry": 0.83, "Vzz_axis": "towards a neighbouring Mn", "isotope": "35Cl", "quadrupole_coupling_size_MHz": 15.3, "highest_NQR_line_MHz": 8.48}, "Cl3": {"Vzz_1e21_V_per_m2": 8.55, "asymmetry": 0.62, "Vzz_axis": "towards a neighbouring Mn", "isotope": "35Cl", "quadrupole_coupling_size_MHz": 16.9, "highest_NQR_line_MHz": 8.96}}}, "ground_state": {"method": "r²SCAN+U+rVV10", "program": "dft", "energy_above_hull_meV_per_atom": 59, "magnetic_order": "ferrimagnetic", "kind_of_order_is_decided_in_this_method": false}, "notes_on_the_results": {"notes": ["By Löwdin's projections, Cl1's p orbital along the axis of Vzz holds 1.64 electrons, and the two across it 1.87 each on average; Cl2's p orbital along the axis of Vzz holds 1.76 electrons, and the two across it 1.85 each on average; Cl3's p orbital along the axis of Vzz holds 1.75 electrons, and the two across it 1.86 each on average. These counts move charge from anions to cations, so they compare only between sites with like neighbours, and to about 0.03 electron. In our tests such counts followed large changes of a gradient, but not always those of about 10%.", "Where the asymmetry is near 1, Vzz's sign and axis say little.", "The remaining notes are on the crystal's structure and ground state.", "The magnetic order is undecided, since the lowest states are too close to rank with confidence.", "The gap depends on the order: in r²SCAN+U+rVV10 and on the same k-points, another state, with opposed spins and no net moment, has a gap that is 0.12 eV wider.", "The electrons with a U may settle in several states, and this is the lowest that a search found in this cell."]}, "run_times": {"this_property": ["r²SCAN+U+rVV10 single point with electric field gradients (8 atoms, 192 k-points, spin-polarised): 65 s on 16 vCPUs (Intel Xeon).", "r²SCAN+U+rVV10 single point (8 atoms, 192 k-points, spin-polarised): 50 s on 16 vCPUs (Intel Xeon).", "Together these used 31 vCPU-minutes."]}}